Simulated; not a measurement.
{"formula": "SrRu2O6", "space_group": "P6_3/mcm", "property": "surface energy and band edges", "of": {"face": "(1 0 -1 0)", "termination": "2 O, with Ru at 0.20 Å beneath it as cut"}, "method": {"name": "r²SCAN on a slab, with HSE06 for the band edges that are marked so", "program": "dft"}, "notes": ["The cut breaks 14.5 Ru–O (1.94 Å) bonds per nm², for the two new faces together.", "The slab is bare and stoichiometric. A learned potential (PET-OMat) chose its cut and starting positions, from which r²SCAN relaxed it, with its middle held.", "The remaining notes are on the crystal's structure and ground state.", "r²SCAN can choose the wrong magnetic order, or give one to a crystal that really has none."], "caution": "Some of these results are doubtful; see the notes after them.", "values": {"surface_energy_J_per_m2": null, "ionisation_energy_eV": null, "electron_affinity_eV": null}, "structure": {"cell": {"a": 5.203, "c": 10.598}, "sites": [["Sr", "2a", 0, 0, 0.25], ["Ru", "4d", "1/3", "2/3", 0], ["O", "12k", 0.3779, 0, 0.0994]], "relaxed_in": "r²SCAN", "starting_structure": "a calculated one from the Open Quantum Materials Database", "slab": {"atoms": 90, "thickness_A": 22.5, "surface_cell": {"a": 5.2, "b": 10.6, "gamma": 90.0}}}, "ground_state": {"method": "r²SCAN", "program": "dft", "energy_above_hull_meV_per_atom": 0, "magnetic_order": "antiferromagnetic"}, "notes_on_the_results": {"notes": ["The slab, or the cell that it's set against, may not have kept the crystal's state of spins and orbitals, since the slab has under a quarter of that cell's gap. So its figures are unreliable, and none is given as a value.", "The remaining notes are on the crystal's structure and ground state.", "Without a U, the gap in r²SCAN of a compound with moments on an open d shell can be several times too narrow.", "The ground state leaves out spin–orbit coupling, which is strong on Ru, and can change or remove the moments, and with them the order and any gap."], "on_the_method": {"known_error": "None applies, since it gives no value."}}, "run_times": {"this_property": ["The learned potential PET-OMat, first guess at the structure, which DFT may not use (18 atoms): 8 s on 4 vCPUs (AMD EPYC).", "The learned potential PET-OMat, screening and relaxations of candidate slabs, 4 runs: from 64 s (at most 96 atoms, 1 face) to 7.0 min (at most 96 atoms, 10 faces) on 16 vCPUs (AMD EPYC), summing to 14 min.", "r²SCAN relaxation in a fixed cell, 8 runs (spin-polarised, cell with vacuum): from 49 s (36 atoms, 8 k-points, 6 steps) to 5.4 min (108 atoms, 10 k-points, 8 steps) on 16 vCPUs (AMD EPYC), summing to 21 min.", "r²SCAN single point, 14 runs (spin-polarised): from 24 s (36 atoms, 8 k-points, cell with vacuum) to 3.6 min (108 atoms, 18 k-points, cell with vacuum) on 16 vCPUs (AMD EPYC), summing to 20 min.", "r²SCAN single point, 2 runs (18 atoms, spin-polarised): 78 s (144 k-points) and 2.3 min (180 k-points) on 4 vCPUs (AMD EPYC).", "r²SCAN single point with band energies, 4 runs (spin-polarised, cell with vacuum): from 4.2 min (90 atoms, 18 k-points, bands at 18 k-points) to 8.1 min (108 atoms, 18 k-points, bands at 18 k-points) on 16 vCPUs (AMD EPYC), summing to 24 min.", "r²SCAN single point with band energies (18 atoms, 32 k-points, bands at 1 k-point, spin-polarised): 18 s on 4 vCPUs (AMD EPYC).", "HSE06 single point with band energies (18 atoms, 32 k-points, bands at 1 k-point, spin-polarised): 52 s on 16 vCPUs (AMD EPYC).", "HSE06 single point, 4 runs (8 k-points, spin-polarised, cell with vacuum): from 2.8 min (36 atoms) to 14 min (72 atoms) on 16 vCPUs (AMD EPYC), summing to 30 min.", "Together these used 30 vCPU-hours.", "These runs were for 4 cuts of its faces together."]}}